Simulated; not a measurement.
{"formula": "MnNiRh2", "space_group": "I-4m2", "property": "plasma frequency and Fermi velocity", "method": {"name": "r²SCAN", "program": "The DFT code and BoltzTraP2 26.3.1", "known_error": "In our tests on 28 metals, its plasma frequencies missed the measured ones by 13% in the median and were mostly too high, most of all in the magnets Fe and FeSn, at 1.7 and 2.6 times the measured."}, "notes": ["BoltzTraP2 interpolated the bands from 3249 irreducible k-points. The sums over the Fermi surface are at 300 K, without spin–orbit coupling. The plasma frequency is Drude's, unscreened. All electrons are taken to have one mean free path λ, which isn't calculated. Correlations that make electrons heavier are left out.", "These are the figures of the magnetic order that is given, and can change much with that order.", "The remaining notes are on the crystal's structure and ground state.", "r²SCAN can give a metal moments that are too large, or that the real one lacks, and can choose the wrong order."], "values": {"plasma_frequency_eV": 3.82, "rms_fermi_velocity_1e5_m_per_s": 2.78, "resistivity_times_mean_free_path_1e-16_ohm_m2": 11.1, "lowest_plasma_frequency_eV": 2.58, "highest_plasma_frequency_eV": 4.3, "resistivity_times_mean_free_path_along_best_axis_1e-16_ohm_m2": 9.07, "resistivity_times_mean_free_path_along_worst_axis_1e-16_ohm_m2": 20.0}, "structure": {"cell": {"a": 3.685, "c": 7.635}, "sites": [["Mn", "2a", 0, 0, 0], ["Ni", "2c", 0, 0.5, 0.25], ["Rh", "2b", 0, 0, 0.5], ["Rh", "2d", 0, 0.5, 0.75]], "relaxed_in": "r²SCAN", "starting_structure": "a calculated one from the Alexandria database"}, "ground_state": {"method": "r²SCAN", "program": "dft", "energy_above_hull_meV_per_atom": 46, "magnetic_order": "antiferromagnetic"}, "notes_on_the_results": {"notes": ["The plasma frequency is 4.30 eV in the ab plane and 2.58 along c, with a root mean square of 3.82. On their own k-mesh, these sums have 0.94 states per eV and atom at the Fermi level.", "The resistivity times λ is 9.07 × 10⁻¹⁶ Ω m² in the ab plane and 20.0 along c, with a harmonic mean of 11.1."]}, "run_times": {"this_property": ["r²SCAN single point with band energies, 16 runs (8 atoms, 968 k-points, spin-polarised): from 34 s (bands at 192 k-points) to 90 s (bands at 541 k-points) on 16 vCPUs (Intel Xeon), summing to 17 min.", "BoltzTraP2, band interpolation and Boltzmann transport, 4 runs (8 atoms, 22 bands): from 7 s (75 irreducible k-points) to 16 s (1,183 irreducible k-points) on 4 vCPUs (Intel Xeon), summing to 39 s.", "BoltzTraP2, band interpolation and Boltzmann transport (8 atoms, 22 bands, 3,249 irreducible k-points): 67 s on 32 vCPUs (AMD EPYC).", "Together these used 5.2 vCPU-hours."]}}